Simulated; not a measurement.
{"formula": "HfCr2Al4", "space_group": "I4/mmm", "property": "electric field gradients and quadrupole couplings", "method": {"name": "r²SCAN", "program": "dft", "known_error": "In our tests on 74 crystals, none a known magnet or with a U, 83 quadrupole couplings lay typically 10% from the measured ones, but small ones can be far off, and in four salts with nearly degenerate d orbitals Fe's Mössbauer splittings were mostly 1.6 to 3 times too large."}, "notes": ["The gradients are for atoms at rest. Vzz is the tensor's principal value of largest size. A coupling is the size of eQVzz/h, for the isotope's tabulated quadrupole moment Q (Stone, IAEA, INDC(NDS)-0833, 2021).", "Spin–orbit coupling is left out, which can move the gradients at and beside Hf. In our tests it moved some heavy elements' by next to nothing, and Bi's in Bi₂Se₃ by over half.", "The gradients are those of the magnetic state, whose order, uneven filling of the orbitals or slight distortion can give a site a gradient or an asymmetry that the structure's symmetry forbids. Where it makes a site's atoms differ, the largest is given. An NQR line leaves out the hyperfine field of that order, which would split it.", "The remaining notes are on the crystal's structure and ground state.", "r²SCAN puts the magnetic metals Cr, Fe and Co too low in energy beside many of their compounds, so one that has been made can seem unstable, most of all where that element is among its competing phases.", "r²SCAN can give a metal moments that are too large, or that the real one lacks, and can choose the wrong order."], "caution": "Some of these results are doubtful; see the notes after them.", "values": {"sites": {"Hf": {"Vzz_1e21_V_per_m2": 3.39, "asymmetry": 0.0, "isotope": "177Hf", "quadrupole_coupling_size_MHz": 276, "highest_NQR_line_MHz": 59.2}, "Cr": {"Vzz_1e21_V_per_m2": -3.03, "asymmetry": 0.0, "isotope": "53Cr", "quadrupole_coupling_size_MHz": 11.0, "highest_NQR_line_MHz": 5.49}, "Al": {"Vzz_1e21_V_per_m2": 0.83, "asymmetry": 0.98, "isotope": "27Al", "quadrupole_coupling_size_MHz": 2.93, "highest_NQR_line_MHz": 0.778}}}, "structure": {"cell": {"a": 6.573, "c": 5.075}, "sites": [["Hf", "2a", 0, 0, 0], ["Cr", "4d", 0, 0.5, 0.25], ["Al", "8h", 0.3047, 0.3047, 0]], "relaxed_in": "r²SCAN", "starting_structure": "a calculated one from the Alexandria database"}, "ground_state": {"method": "r²SCAN", "program": "dft", "energy_above_hull_meV_per_atom": 81, "magnetic_order": "antiferromagnetic"}, "notes_on_the_results": {"notes": ["By Löwdin's projections, Al's p orbital along the axis of Vzz holds 0.77 electrons, and the two across it 0.81 each on average. These counts move charge from anions to cations, so they compare only between sites with like neighbours, and to about 0.03 electron. In our tests an imbalance of under 0.2 electron followed the gradient poorly.", "At Hf and Cr, a coarser mesh of k-points may change the gradient by up to a quarter, or by 0.04 × 10²¹ V/m² where it is small.", "Where the asymmetry is near 1, Vzz's sign and axis say little."]}, "run_times": {"this_property": ["r²SCAN single point with electric field gradients, 2 runs (14 atoms, spin-polarised): 14 s (384 k-points) and 20 s (882 k-points) on 16 vCPUs.", "r²SCAN single point (14 atoms, 384 k-points, spin-polarised): 18 s on 16 vCPUs (AMD EPYC).", "Together these used 14 vCPU-minutes."]}}